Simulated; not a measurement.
{"formula": "Bi3TcO7", "space_group": "P2_1", "property": "relaxed structure and formation energy", "method": {"name": "r²SCAN", "program": "dft", "known_error": "On oxides and halides in our tests, it missed measured formation enthalpies by 0.07 eV per atom and volumes by 1% on average. Its competing phases and elements may have used any of our builds. Put on one zero, their energies agreed within 0.13 meV per atom in nine of ten, but about one magnetic run in fifty ended in another state."}, "notes": ["A learned potential took the relaxation's first steps, and DFT finished it. No distortion of lower symmetry was looked for, except any that an order of spins or orbitals brings, so the crystal may be unstable against one.", "The values with spin–orbit coupling rest on a further run, with no atom moved and the spins started along c. All the others leave it out. In our tests on four compounds of Pb, formation energies lay 0.12 eV per atom below measured enthalpies on average without the coupling, and 0.03 below with it.", "The hull is built from a list of measured and predicted phases of these elements, in the same method. Most of those were relaxed by a learned potential and then loosely by DFT, which in a few left the potential's cell as it was.", "In our tests the cohesive energies of 22 transition metals missed by 0.4 eV per atom on average, and a compound carries its elements' errors in proportion.", "Without spin–orbit coupling, which lowers free atoms of Tl, Pb, Bi and Po, the cohesive energy is too high.", "The density takes Tc's mass number as 98.", "The states at the Fermi level are averaged over about 0.1 eV.", "A label such as Bi1 counts that element's sites, in the structure's order.", "The formation energy is relative to rhombohedral Bi, hcp Tc and O₂ molecules.", "Our list of phases has no other structure of this formula, so none was compared.", "Technetium has no stable isotope, so this crystal is radioactive.", "Without a U, r²SCAN can turn an insulating oxide or halide with moments into a metal.", "r²SCAN can give a metal moments that are too large, or that the real one lacks, and can choose the wrong order."], "structure": {"cell": {"a": 6.643, "b": 7.52, "c": 6.657, "beta": 107.8}, "sites": [["Bi", "2a", 0.0004, 0, 0.0207], ["Bi", "2a", 0.4609, 0.243, 0.95], ["Bi", "2a", 0.4786, 0.9947, 0.4911], ["Tc", "2a", 0.0041, 0.7426, 0.5034], ["O", "2a", 0.0195, 0.7808, 0.7943], ["O", "2a", 0.0505, 0.991, 0.45], ["O", "2a", 0.0684, 0.2004, 0.8075], ["O", "2a", 0.3062, 0.7054, 0.57], ["O", "2a", 0.3156, 0.2806, 0.5848], ["O", "2a", 0.3579, 0.9801, 0.1286], ["O", "2a", 0.3628, 0.5361, 0.1488]], "relaxed_in": "r²SCAN", "before_relaxation": {"source": "a calculated one from the Alexandria database", "space_group": "C222_1", "cell": {"a": 7.882, "b": 10.869, "c": 7.578}, "sites": [["Bi", "4a", 0.0445, 0, 0], ["Bi", "8c", 0.2359, 0.2622, 0.7563], ["Tc", "4a", 0.5032, 0, 0], ["O", "4b", 0, 0.1356, 0.25], ["O", "4b", 0, 0.5504, 0.25], ["O", "4b", 0, 0.8623, 0.25], ["O", "8c", 0.1706, 0.3716, 0.036], ["O", "8c", 0.1979, 0.3817, 0.4672]]}}, "values": {"formation_energy_eV_per_atom": -1.383, "energy_above_hull_meV_per_atom": 35, "cohesive_energy_eV_per_atom": 4.38, "band_gap_eV": 0.0, "states_at_fermi_level_per_eV_per_atom": 0.21, "unenhanced_sommerfeld_coefficient_mJ_per_K2_per_mol_of_atoms": 0.5, "density_g_per_cm3": 8.78, "volume_Å3_per_atom": 14.39, "magnetic_order": "ferromagnetic", "kind_of_order_is_decided_in_this_method": true, "net_moment_μB_per_formula_unit": 2.0, "formation_energy_with_spin_orbit_eV_per_atom": -1.252, "band_gap_with_spin_orbit_eV": 0.0, "states_at_fermi_level_with_spin_orbit_per_eV_per_atom": 0.2, "dimensions_of_bonding": 3, "is_polar": true, "nearest_neighbours_Å": {"Tc–O": 1.93, "Bi–O": 2.17}, "neighbours": {"Bi1 and Bi3": "7 O at 2.21 to 2.78 Å", "Bi2": "6 O at 2.17 to 2.75 Å [1 more O at 3.11 Å]", "Tc": "6 O at 1.93 to 2.04 Å [TcO₆ octahedron, angles 80 to 97°]", "O1": "1 Tc at 1.93 Å and 2 Bi at 2.26 and 2.47 Å", "O2": "2 Tc at 1.94 and 1.97 Å (148° apart) and 2 Bi at 2.77 and 2.78 Å", "O3": "1 Tc at 2.00 Å and 3 Bi (1 at 2.21, 1 at 2.51 and 1 at 2.63 Å)", "O4": "1 Tc at 1.94 Å and 2 Bi at 2.25 and 2.59 Å", "O5": "1 Tc at 2.04 Å and 3 Bi (1 at 2.27, 1 at 2.34 and 1 at 2.57 Å)", "O6": "4 Bi (1 at 2.27, 2 at 2.30 and 1 at 2.51 Å)", "O7": "4 Bi (3 at 2.17 to 2.35 and 1 at 2.75 Å)"}, "shortest_distances_of_other_pairs_Å": {"Bi–Tc": 3.6, "Bi–Bi": 3.61, "Tc–Tc": 3.76}, "lowest_mixture_of_other_formulas": [{"formula": "Bi3TcO8", "space_group": "P2_13", "share_of_atoms": 0.364, "formation_energy_eV_per_atom": -1.439, "structure_is_from": "the Materials Project"}, {"formula": "Bi2Tc2O7", "space_group": "Fd-3m", "share_of_atoms": 0.333, "formation_energy_eV_per_atom": -1.516, "structure_is_by_analogy": true}, {"formula": "Bi2O3", "space_group": "P2_1/c", "share_of_atoms": 0.303, "formation_energy_eV_per_atom": -1.284, "structure_is_from": "the Materials Project"}], "energy_above_that_mixture_meV_per_atom": 35}, "notes_on_the_results": {"notes": ["The crystal's relaxation began in space group C222_1 with 22 atoms in the primitive cell, and didn't keep that symmetry.", "Through their 7 O, Bi1 and Bi3 each share edges with 5 Bi and 2 Tc, and corners with 3 Bi and 2 Tc. Through its 6 O, Bi2 shares edges with 6 Bi and 1 Tc, and corners with 4 Bi (Bi–O–Bi 107 to 123°). Through its 6 O, Tc shares edges with 5 Bi, and corners with 4 Bi and 2 Tc (Tc–O–Tc 148°).", "It has no gap, as the valence and conduction bands overlap, by at least 0.31 eV.", "With spin–orbit coupling it has no gap, as the valence and conduction bands, of both spins together, overlap by at least 0.30 eV. Without it there is none, as they overlap by at least 0.31 eV. The two overlaps come from different k-points, so a change in them needn't all be the coupling's."]}, "run_times": {"relaxation_and_ground_state": ["The learned potential PET-MAD, first guess at the structure, which DFT may not use (22 atoms): 15 s on 4 vCPUs (AMD EPYC).", "r²SCAN single point, 2 runs (22 atoms): 32 s (90 k-points, light settings) and 46 s (36 k-points, spin-polarised) on 4 vCPUs (Intel Xeon).", "r²SCAN single point, 23 runs (spin-polarised): from 12 s (22 atoms, 90 k-points, light settings) to 5.3 min (44 atoms, 192 k-points) on 16 vCPUs, summing to 27 min.", "r²SCAN relaxation, 5 runs (spin-polarised): from 47 s (22 atoms, 128 k-points, 7 steps) to 5.7 min (44 atoms, 36 k-points, 11 steps) on 16 vCPUs (Intel Xeon), summing to 18 min.", "r²SCAN single point with band energies, 4 runs (22 atoms, 300 k-points, spin-polarised): from 89 s (bands at 10 k-points) to 3.7 min (bands at 224 k-points) on 16 vCPUs (Intel Xeon), summing to 10 min.", "r²SCAN single point with density of states (22 atoms, 72 k-points, 576-point k-mesh for the density of states, spin-polarised): 27 s on 16 vCPUs (AMD EPYC).", "r²SCAN+SOC single point with density of states (22 atoms, 72 k-points, 576-point k-mesh for the density of states): 4.2 min on 16 vCPUs (Intel Xeon).", "r²SCAN+SOC single point with band energies (22 atoms, 72 k-points, bands at 18 k-points): 3.4 min on 16 vCPUs (Intel Xeon).", "Together these used 17 vCPU-hours."]}}